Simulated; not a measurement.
{"formula": "TmAuSn", "space_group": "F-43m", "property": "Seebeck coefficient against doping and temperature", "of": {"carriers": "holes"}, "method": {"name": "Boltzmann equation at a constant relaxation time, on r²SCAN's bands with spin–orbit coupling", "program": "VASP 6.6.1 and BoltzTraP2 26.3.1", "known_error": "In our tests on six undoped semimetals at 300 K, it had the wrong sign in four, and missed the measured coefficients by 9 to 177 μV/K. In later tests with our DFT code on ScAs and WSi₂, whose bands overlap by over 1 eV, it had the right signs, and missed their small coefficients by up to 7 μV/K. In our tests on 18 doped crystals with gaps under 1 eV in r²SCAN, it missed 76 measured coefficients by 24 μV/K in the median, and nine in ten by under 100."}, "notes": ["The bands are VASP's, with its own PAW files, since our DFT code can't give spin–orbit coupling with the PAW files that we made to hold 4f in the core. So their gap without the coupling can differ from the ground state's.", "BoltzTraP2 interpolated the bands from 189 k-points that symmetry leaves distinct, and misses further points near the edges by about 1 meV.", "Each mass is that of one parabolic band with as many holes and the same conductivity or Seebeck coefficient. Those are of the holes alone, and count the undoped crystal's own among them.", "While one sign of carrier conducts, the coefficient depends on how the relaxation time changes with energy, and not on its length. The second set of values has scattering in proportion to the density of states, which in doped crystals missed measurements by more, nearly always falling short, and sometimes had the wrong sign. Among undoped semimetals it had the measured sign in CoSi, NbP, NbAs, TaAs and ScAs, but on r²SCAN's bands not in Fe₂VAl.", "Doping only moves the Fermi level in the static crystal's bands, which is crude at 10²¹ per cm³. Phonon drag and polarons are left out, and whether the crystal can be so doped or so heated isn't calculated.", "The remaining notes are on the crystal's structure and ground state.", "Tm is calculated as trivalent, with its 4f electrons held in the core, so their moment and levels are left out. Its PAW file is pslibrary's, regenerated with an added f projector that was set by agreement with VASP.", "Tm's empty 4f level may really lie below the conduction band, and narrow the gap.", "In an intermetallic compound, boride, carbide or silicide of a transition metal, the gap in r²SCAN can be too wide as well as too narrow.", "With spin–orbit coupling a gap in r²SCAN is usually too narrow, so it needn't be nearer the real one than the gap without.", "The ground state's values with spin–orbit coupling are our DFT code's without it, plus the changes that VASP finds in r²SCAN, since our DFT code can't add it with our PAW files that hold 4f electrons in the core."], "caution": "Some of these results are doubtful; see the notes after them.", "structure": {"cell": {"a": 6.619}, "sites": [["Tm", "4a", 0, 0, 0], ["Au", "4c", 0.25, 0.25, 0.25], ["Sn", "4b", 0.5, 0.5, 0.5]], "relaxed_in": "r²SCAN", "starting_structure": "a measured one from the Crystallography Open Database"}, "values": {"net_doping_per_cm3": [1e+18, 1e+19, 1e+20, 1e+21], "seebeck_coefficient_microvolt_per_K": {"300 K": [-35, -25, 54, 23], "600 K": [-37, -30, 35, 46], "900 K": [-39, -35, 12, 69]}, "seebeck_coefficient_with_scattering_by_density_of_states_microvolt_per_K": {"300 K": [40, 45, 45, 4], "600 K": [30, 33, 48, 10], "900 K": [21, 22, 36, 17]}, "conductivity_over_relaxation_time_1e18_per_ohm_m_s": {"300 K": [6.5, 6.5, 8.3, 51], "600 K": [11, 11, 12, 51], "900 K": [17, 17, 17, 50]}, "undoped_seebeck_coefficient_microvolt_per_K": {"300 K": -36, "600 K": -38, "900 K": -40}, "undoped_seebeck_coefficient_with_scattering_by_density_of_states_microvolt_per_K": {"300 K": 40, "600 K": 30, "900 K": 21}, "undoped_conductivity_over_relaxation_time_1e18_per_ohm_m_s": {"300 K": 6.6, "600 K": 11, "900 K": 17}, "undoped_carriers_of_each_sign_per_cm3": {"300 K": 4.4e+19, "600 K": 7.9e+19, "900 K": 1.3e+20}, "fermi_level_below_the_valence_band_top_eV": {"300 K": [0.07, 0.07, 0.13, 0.49], "600 K": [0.09, 0.09, 0.14, 0.48], "900 K": [0.1, 0.1, 0.14, 0.47]}, "conductivity_mass_in_electron_masses": {"300 K": [0.36, 0.36, 0.38, 0.55], "600 K": [0.39, 0.39, 0.4, 0.56], "900 K": [0.43, 0.43, 0.44, 0.57]}, "seebeck_mass_in_electron_masses": {"300 K": [0.57, 0.57, 0.58, 0.76], "600 K": [0.59, 0.59, 0.6, 0.78], "900 K": [0.62, 0.62, 0.63, 0.8]}, "highest_power_factor_over_relaxation_time_1e10_W_per_m_K2_s": {"300 K": 3.5, "600 K": 11, "900 K": 24}, "doping_at_that_power_factor_per_cm3": {"300 K": 2e+20, "600 K": 1e+21, "900 K": 1e+21}, "seebeck_coefficient_at_that_power_factor_microvolt_per_K": {"300 K": 52, "600 K": 46, "900 K": 69}, "overlap_of_these_bands_eV": 0.08}, "ground_state": {"method": "r²SCAN", "program": "our DFT code", "energy_above_hull_meV_per_atom": 0, "magnetic_order_without_4f_moments": "none"}, "notes_on_the_results": {"notes": ["The undoped crystal's own electrons and holes change the coefficient by 10 μV/K or more up to 10²⁰ per cm³ at 300 K, up to 10²⁰ at 600 K and up to 10²⁰ at 900 K, and the second set's often at heavier doping and lower temperature too. Those values, of which some even have their sign reversed, hang on the overlap, and on giving electrons and holes the same relaxation time. r²SCAN can close a real gap. In our DFT code and without spin–orbit coupling, HSE06 gives these bands a gap of 0.19 eV.", "The bands have an overlap of 0.08 eV, against a gap of 0.09 eV without spin–orbit coupling. A narrow gap or an overlap can change much with the method, and these results with it. The 4f electrons of Tm are held in the core. That leaves out their moments, which would scatter the carriers, and their levels, which may lie in the gap and trap them.", "Within 0.3 eV of their top, the valence bands have maxima at Γ (one valley, shared by 2 bands).", "The undoped values hang on the overlap, and the coefficient above all on the assumption that electrons and holes have the same relaxation time. At 300, 600 and 900 K the two sets disagree even in its sign, so the bands alone don't settle it.", "The highest power factor is sought among the dopings of 10¹⁷ to 10²¹ per cm³ that give the coefficient the carriers' own sign, and leave the Fermi level within 0.5 eV of the overlap. At 600 and 900 K it is still rising at one of those limits. At 300, 600 and 900 K its coefficient is under 100 μV/K in size, so the carriers' own conduction of heat would leave a poor thermoelectric."]}, "run_times": {"this_property": ["VASP, r²SCAN single point, 2 runs (3 atoms): 30 s (4×4×4 k-mesh, light settings) and 96 s (12×12×12 k-mesh) on 4 vCPUs (AMD EPYC).", "VASP, r²SCAN single point with band energies (3 atoms, 9×9×9 k-mesh, bands at 79 k-points): 2.0 min on 4 vCPUs (AMD EPYC).", "VASP, r²SCAN+SOC single point with band energies, 4 runs (3 atoms, 9×9×9 k-mesh): from 3.2 min (bands at 29 k-points) to 6.3 min (bands at 98 k-points) on 16 vCPUs, summing to 18 min.", "BoltzTraP2, band interpolation and Boltzmann transport (3 atoms, 8 bands, 189 irreducible k-points): 15 s on 4 vCPUs (AMD EPYC).", "BoltzTraP2, band interpolation and search for valleys (3 atoms, 8 bands, 189 irreducible k-points): 21 s on 4 vCPUs (AMD EPYC).", "Together these used 5.0 vCPU-hours."]}}